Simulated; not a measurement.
{"formula": "Mg3TiZn8", "space_group": "P3m1", "property": "magnetic ground state among collinear orders", "method": {"name": "r²SCAN", "program": "dft", "known_error": "On metals with no moment on V to Ni or in an f shell in our tests, it told rightly whether a magnet has a net moment or is an antiferromagnet in 4 of 7, gave moments to 7 of 18 that have no magnetic order, and made weak magnets' moments several times too large. Its competing phases and elements may have used any of our builds. Put on one zero, their energies agreed within 0.13 meV per atom in nine of ten, but about one magnetic run in fifty ended in another state."}, "notes": ["The moments are spins alone, and a site's is that within a sphere whose radius is about 0.4 of its atom's shortest bond.", "r²SCAN can give a metal moments that are too large, or that the real one lacks, and can choose the wrong order."], "caution": "Some of these results are doubtful; see the notes after them.", "structure": {"cell": {"a": 5.106, "c": 8.347}, "sites": [["Mg", "1a", 0, 0, 0], ["Mg", "1a", 0, 0, 0.3814], ["Mg", "1b", "1/3", "2/3", 0.5142], ["Ti", "1b", "1/3", "2/3", 0.8853], ["Zn", "1c", "2/3", "1/3", 0.4364], ["Zn", "1c", "2/3", "1/3", 0.9398], ["Zn", "3d", 0.4959, 0.5041, 0.1881], ["Zn", "3d", 0.836, 0.164, 0.6947]], "relaxed_in": "r²SCAN", "starting_structure": "a calculated one, made by putting other elements into a structure from the Materials Project or the Crystallography Open Database and relaxing it with the learned potential PET-OMat"}, "values": {"magnetic_order": "antiferromagnetic", "kind_of_order_is_decided_in_this_method": true, "net_moment_μB_per_formula_unit": 0.0, "site_moments_μB": {"Ti": [1.15, -1.15]}, "list_of_orders": [{"order": "the ground state's order (spins opposed in 2/3 of the Ti–Ti pairs at 5.11 Å and all at 8.33 Å)", "energy_meV_per_magnetic_atom": -22}, {"order": "spins opposed in 2/3 of the Ti–Ti pairs at 5.11 Å and none at 8.33 Å", "energy_meV_per_magnetic_atom": -21}, {"order": "parallel spins", "energy_meV_per_magnetic_atom": 0}, {"order": "spins opposed in none of the Ti–Ti pairs at 5.11 Å and all at 8.33 Å", "energy_meV_per_magnetic_atom": 11.5}]}, "ground_state": {"method": "r²SCAN", "program": "dft", "energy_above_hull_meV_per_atom": 32}, "notes_on_the_results": {"notes": ["By their coarse meshes of k-points, the list's energies can be several meV off.", "Spins are opposed in 2/3 of the Ti–Ti pairs at 5.11 Å. The spins form alternating (011) layers, 3.9 Å apart.", "This is the lowest state found from five collinear starts. The list's distances and energies, per Ti, are from rougher runs with fewer k-points, on the structure to which parallel spins first relaxed. With the two compared states relaxed and with the full k-points, this state lies 14.3 meV per Ti below parallel spins. The list leaves out the state without moments, which lies at +59.", "Parallel spins gain 17.8 meV per Ti by a distortion that changes the crystal's symmetry, to which an opposed order led, and the comparison allows for that.", "In its magnetic order, a distortion strains the crystal by up to 0.4% and shifts atoms by up to 0.01 Å, which is averaged out in the structure that is given."]}}